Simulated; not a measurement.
{"formula": "Cd4Be3Si3O12Se", "space_group": "P-43n", "property": "relaxed structure and formation energy", "method": {"name": "r²SCAN", "program": "dft", "known_error": "On oxides and halides in our tests, it missed measured formation enthalpies by 0.07 eV per atom and volumes by 1% on average. Its competing phases and elements may have used any of our builds. Put on one zero, their energies agreed within 0.13 meV per atom in nine of ten, but about one magnetic run in fifty ended in another state."}, "notes": ["A learned potential took the relaxation's first steps, and DFT finished it. No distortion of lower symmetry was looked for, except any that an order of spins or orbitals brings, so the crystal may be unstable against one.", "The hull is built from a list of measured and predicted phases of these elements, in the same method. Most of those were relaxed by a learned potential and then loosely by DFT, which in a few left the potential's cell as it was.", "Our list of phases has no other structure of this formula, so none was compared.", "The gap in r²SCAN is typically 20 to 30% too narrow, by our tests."], "structure": {"cell": {"a": 8.516}, "sites": [["Cd", "8e", 0.1767, 0.1767, 0.1767], ["Be", "6c", 0.25, 0.5, 0], ["Si", "6d", 0.25, 0, 0.5], ["O", "24i", 0.0679, 0.3552, 0.645], ["Se", "2a", 0, 0, 0]], "relaxed_in": "r²SCAN", "before_relaxation": {"source": "a calculated one from the Materials Project", "space_group": "P-43n", "cell": {"a": 8.611}, "sites": [["Cd", "8e", 0.1763, 0.1763, 0.1763], ["Be", "6c", 0.25, 0.5, 0], ["Si", "6d", 0.25, 0, 0.5], ["O", "24i", 0.0673, 0.3551, 0.6448], ["Se", "2a", 0, 0, 0]]}}, "values": {"formation_energy_eV_per_atom": -2.416, "energy_above_hull_meV_per_atom": 0, "cohesive_energy_eV_per_atom": 5.3, "band_gap_eV": 3.49, "gap_is_direct": true, "least_direct_gap_eV": 3.49, "density_g_per_cm3": 4.47, "volume_Å3_per_atom": 13.43, "magnetic_order": "none", "dimensions_of_bonding": 3, "is_polar": false, "nearest_neighbours_Å": {"Be–O": 1.63, "Si–O": 1.63, "Cd–O": 2.21, "Cd–Se": 2.61}, "neighbours": {"Cd": "3 O at 2.21 Å and 1 Se at 2.61 Å [CdO₃Se tetrahedron, angles 103 to 115°]", "Be": "4 O at 1.63 Å [BeO₄ tetrahedron]", "Si": "4 O at 1.63 Å [SiO₄ tetrahedron]", "O": "1 Si at 1.63 Å, 1 Be at 1.63 Å and 1 Cd at 2.21 Å", "Se": "4 Cd at 2.61 Å"}, "shortest_distances_of_other_pairs_Å": {"Be–Si": 3.01, "Cd–Be": 3.2, "Cd–Si": 3.2}, "lowest_mixture_of_other_formulas": [{"formula": "Be2SiO4", "space_group": "R-3", "share_of_atoms": 0.457, "formation_energy_eV_per_atom": -3.012, "structure_is_from": "the Materials Project"}, {"formula": "Cd2SiO4", "space_group": "Fddd", "share_of_atoms": 0.457, "formation_energy_eV_per_atom": -2.073, "structure_is_from": "the Materials Project"}, {"formula": "CdSe", "space_group": "P6_3mc", "share_of_atoms": 0.087, "formation_energy_eV_per_atom": -0.765, "structure_is_from": "the Materials Project"}], "energy_above_that_mixture_meV_per_atom": -29}, "notes_on_the_results": {"notes": ["Through its 3 O and 1 Se, Cd shares corners with 3 Cd (Cd–Se–Cd 109°), 3 Be and 3 Si. Through its 4 O, Be shares corners with 4 Cd and 4 Si. Through its 4 O, Si shares corners with 4 Cd and 4 Be.", "The formation energy is relative to hcp Cd, hcp Be, diamond Si, O₂ molecules and trigonal Se.", "The relaxed crystal is itself among the listed phases, one from the Materials Project, and the Materials Project or the COD lists a sample in its space group.", "No moments survive from a start with parallel spins.", "The band gap is direct, at Γ. The valence bands are as high at M, to within 0.01 eV."]}, "run_times": {"relaxation_and_ground_state": ["The learned potential PET-MAD, first guess at the structure, which DFT may not use (46 atoms): 14 s on 4 vCPUs (AMD EPYC).", "r²SCAN single point (46 atoms, 3×3×3 k-mesh, spin-polarised): 15 s on 16 vCPUs (AMD EPYC).", "r²SCAN single point (46 atoms, 54 k-points): 37 s on 4 vCPUs (AMD EPYC).", "r²SCAN relaxation (46 atoms, 3×3×3 k-mesh, 4 steps): 14 s on 16 vCPUs (AMD EPYC).", "r²SCAN single point with band energies, 3 runs (46 atoms, 3×3×3 k-mesh): from 16 s (bands at 8 k-points) to 26 s (bands at 27 k-points) on 16 vCPUs (AMD EPYC), summing to 65 s.", "Together these used 28 vCPU-minutes."]}}